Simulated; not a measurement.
{"step": "AlCl2F* → AlCl2* + F*", "face": "RhAl(110)", "about": "Part of a network of reactions for the thermal atomic layer deposition of RhAl on itself. The slab was cut from the crystal at rev-vdW-DF2's lattice (a = 2.990 Å), and is 6.4 Å thick, with its lowest 50% of atoms held and Al and Rh outermost. In rev-vdW-DF2 it had the lowest surface energy of 8 endings of 5 low-index faces that aren't polar, each in its smallest cell, at chemical potentials midway between those of the film's equilibria with its two neighbouring solids. In rev-vdW-DF2's tests of this slab with Cl, CO and an adatom, a finer k-mesh than the energies' moved an energy of adsorption by up to 0.04 eV (2.3%), a wider cell (where the site was the same) by 0.009 eV (0.5%), and more held layers by 0.06 eV (3.7%), where the percentages are of those energies' mean size.", "method": "Plane-wave PAW DFT in our DFT code. rev-vdW-DF2 made the structures and vibrations, from starts that learned potentials proposed, and r²SCAN+rVV10, optB88-vdW and RPBE are single points on those structures. optB88-vdW is close kin to rev-vdW-DF2, so their agreement shows little, and RPBE has no dispersion, so it binds large fragments too weakly. A star marks what is adsorbed. Each fragment is alone in its cell on a clean face, where a film that grows is crowded and rough. Energies are electronic, with no zero-point energy unless they say so. The slab is Al32Rh32, with its lowest 32 atoms held, in a cell of 1.01 nm² by 22.5 Å, with a dipole correction. Its k-mesh is 2×2 shifted for structures and 3×3 for energies, which are extrapolated from a Gaussian smearing of 0.2 eV. Each energy had a search for lower electronic states. rev-vdW-DF2's also tested for a magnet, and the other methods have spin only where it found one. Wavenumbers are with the slab held still, so by the reduced mass the stretch of a bond to one of its atoms is too low, by up to about half where that atom is much the lighter. Reactants and products are each at their lowest found, and apart, from runs that aren't among those timed here. Free molecules and solids were relaxed in rev-vdW-DF2 too, in cells and meshes of their own, and each method has one cutoff for them and the slab. Atoms count as bonded within 1.22 times the sum of their covalent radii plus 0.1 Å, and hollows of different stacking aren't told apart.", "search": "The learned potential PET-MAD began 18 scans and 40 guesses with the bonds half made, and refined the lowest, which it also tried at 24 other places. Another learned potential climbed from 32 copies of the lowest tops. DFT tried 3 of the lowest paths, and a lower one may exist. Moves between sites and conformers are taken to be faster than the step. One calculator jumped between all these structures, which is the likely cause of any warning on its trajectory's energy.", "known_errors": ["Against 15 barriers of small molecules on Ru, Rh, Ir and NiAl, derived from measurements (three are those of functionals that match molecular beams, one of them RPBE), the mean absolute error was 0.41 eV (46% of the mean size) in rev-vdW-DF2, 0.50 (55%) in r²SCAN+rVV10, 0.35 (39%) in optB88-vdW and 0.16 (18%) in RPBE. On average rev-vdW-DF2 put the 7 from the gas 0.56 eV (77%) too low, the 5 splittings on the surface 0.29 eV (31%) too low and the 3 recombinations 0.28 eV (22%) too high. In rev-vdW-DF2, 29 differences between them of over 0.2 eV (0.87 on average) were 58% off, and 86% had the right sign. So rev-vdW-DF2 missed our pass mark (0.2 eV and 25%, with differences under 50% off and 85% right in sign). RPBE met it. Trends between faces are barely tested. No measured case had a halogen, a precursor or a large ligand, or was on Mo or a silicide.", "In all 26 whole reactions that were checked against tabulated enthalpies (of metal halides, carbonyls and RuO₄), all four methods put the way from the gaseous precursor to the film too far uphill, by a mean 1.6 to 1.9 eV a molecule (47% to 57% of the mean size). Their spread doesn't show this error, and how it's shared among the steps is unknown.", "A random 162 steps were searched again on PET-MAD alone, about three times as hard and from another seed. In rev-vdW-DF2 its top was over 0.1 eV lower (about 14% of a typical barrier) in 24, and that much higher in 11. Only 10 of the lower ones were converged saddles that lead to the products, and those were at most 0.5 eV lower.", "As a test of the program alone, VASP made r²SCAN+rVV10 single points on the same structures for 1099 steps of smaller fragments without spin. Its barriers differed from our DFT code's by a mean 0.004 eV (0.6% of their mean size), and by at most 0.03."], "outcome": "The top is a saddle that was converged on DFT's forces, with a negative curvature along its mode. DFT relaxations from its two sides gave the structures before and after it. Those could stop at 0.05 eV/Å, so either may be a shelf and no true minimum.", "top_above_the_reactants_eV": {"rev-vdW-DF2": 0.76, "r²SCAN+rVV10": 0.88, "optB88-vdW": 0.72, "RPBE": 0.63, "range": "0.25 eV, 33% of their mean size (0.16 eV without RPBE)"}, "top_above_the_free_molecule_eV": {"rev-vdW-DF2": -1.29, "r²SCAN+rVV10": -1.42, "optB88-vdW": -1.35, "RPBE": -0.52, "range": "0.90 eV, 79% of their mean size (0.13 eV without RPBE)", "signs": "agree"}, "reaction_energy_eV": {"rev-vdW-DF2": 0.63, "r²SCAN+rVV10": 0.75, "optB88-vdW": 0.61, "RPBE": 0.48, "range": "0.27 eV, 44% of their mean size (0.14 eV without RPBE)", "signs": "agree"}, "rates": {"about": "By transition-state theory, at kT/h over the highest in free energy of the top and the two sides, with no tunnelling, diffusion or count of equivalent paths. Where two fragments meet, a constant is per site, and is to be multiplied by both coverages. The adsorbate's atoms vibrate harmonically on a rigid slab, with imaginary modes and those under 50 cm⁻¹ raised to that, which understates the entropy of what is loosely bound.", "°C": [200, 300, 400], "forward": {"rev-vdW-DF2_zero_point_change_to_the_top_eV": -0.03, "rev-vdW-DF2_prefactor_over_the_top_at_300_°C_per_s": "2.0e+13", "log10_rate_constant_per_s": {"rev-vdW-DF2": [5.5, 6.9, 7.9], "r²SCAN+rVV10": [4.2, 5.8, 7.0], "optB88-vdW": [5.8, 7.1, 8.1], "RPBE": [6.8, 8.0, 8.8], "range": [2.6, 2.2, 1.8], "range_without_RPBE": [1.6, 1.3, 1.1]}}, "backward": {"rev-vdW-DF2_zero_point_change_to_the_top_eV": 0.0, "rev-vdW-DF2_prefactor_over_the_top_at_300_°C_per_s": "1.2e+12", "log10_rate_constant_per_s": {"rev-vdW-DF2": [10.7, 11.0, 11.1], "r²SCAN+rVV10": [10.7, 10.9, 11.1], "optB88-vdW": [10.9, 11.1, 11.3], "RPBE": [10.5, 10.8, 11.0], "range": [0.4, 0.3, 0.3], "range_without_RPBE": [0.2, 0.2, 0.2]}}, "from_the_gas": {"about": "Of an ideal gas that is trapped at every collision, and then either leaves or takes this step, on 15 sites a nm².", "collisions_per_site_and_s_at_10_Pa": [7500.0, 6800.0, 6300.0], "log10_chance_per_collision": {"rev-vdW-DF2": [0.0, 0.0, 0.0], "r²SCAN+rVV10": [0.0, 0.0, 0.0], "optB88-vdW": [0.0, 0.0, 0.0], "RPBE": [0.0, -0.2, -0.4], "range": [0.0, 0.2, 0.4], "range_without_RPBE": [0.0, 0.0, 0.0]}}}, "in_rev-vdW-DF2": {"apart": {"AlCl2F*": "Al to 1 Al and 2 Rh; Cl to 1 Rh; F to 1 Al", "AlCl2*": "Al to 2 Al and 2 Rh; Cl to 1 Al", "F*": "F to 1 Al"}, "along_the_path": {"before": {"eV_against_the_top_on_the_structures_mesh": -0.63, "parting_Al1–F4_Å": 1.83, "bonded": "Al to 2 Al and 1 Rh; Cl to 1 Al; F to 1 Al"}, "top": {"eV_against_the_top_on_the_structures_mesh": 0.0, "parting_Al1–F4_Å": 3.08, "bonded": "Al to 1 Al and 2 Rh; Cl to 1 Al; F to 1 Al"}, "after": {"eV_against_the_top_on_the_structures_mesh": -0.13, "parting_Al1–F4_Å": 4.32, "bonded": "Al to 2 Al and 2 Rh; Cl to 1 Al; F to 1 Al"}}, "at_the_top": {"bonds_to_the_slab_Å": {"Al1–Rh(s)": [2.38, 3.12], "Al1–Al(s)": [2.9], "Cl2–Al(s)": [2.59], "F4–Al(s)": [1.71]}, "own_bonds_Å": {"Al1–Cl2": 2.22, "Al1–Cl3": 2.11}, "bader_charge_e": -0.47, "bader_charges_e": {"Al1": 2.03, "Cl2": -0.82, "Cl3": -0.8, "F4": -0.89}, "work_function_eV": {"clean": 5.05, "with_it": 5.75}, "d_band_centre_of_the_bonded_atoms_when_clean_eV": -1.61, "largest_move_of_a_slab_atom_Å": 0.32, "wavenumbers_cm-1": "65i 41 49 62 92 97 126 131 214 394 532 538", "structure_Å": "Al1 0.00 0.00 2.06; Cl2 -1.10 1.84 2.65; Cl3 1.00 -0.82 3.73; F4 -2.99 -0.74 2.02; Al(s) -1.21 1.73 0.07; Rh(s) -0.28 -0.73 -0.19; Rh(s) 1.41 1.67 -0.16; Al(s) -2.85 -0.76 0.32"}}, "notes": ["No barrier was sought between the gas and its adsorbed state."], "run_times": ["a search for a fragment's poses with the learned potential PET-MAD (68 atoms): 252 s on 16 vCPUs (AMD EPYC).", "a search for a step's saddles with the learned potential PET-MAD (68 atoms): 610 s on 16 vCPUs (AMD EPYC).", "rev-vdW-DF2 search for a saddle and its ends in our DFT code, with the learned potential PET-MAD choosing the steps, 2 runs (68 atoms): 111 to 371 s each on 16 vCPUs (AMD EPYC, Intel Xeon).", "rev-vdW-DF2 relaxation of a slab in our DFT code (64 atoms): 21 s on 16 vCPUs (AMD EPYC).", "rev-vdW-DF2 single point on a slab in our DFT code, with a search for lower electronic states, 3 runs (64 to 68 atoms): 12 to 375 s each on 16 vCPUs (AMD EPYC, Intel Xeon).", "r²SCAN+rVV10 single point on a slab in our DFT code, with a search for lower electronic states, 2 runs (64 to 68 atoms): 55 to 205 s each on 16 vCPUs (AMD EPYC, Intel Xeon).", "optB88-vdW single point on a slab in our DFT code, with a search for lower electronic states, 2 runs (64 to 68 atoms): 19 to 33 s each on 16 vCPUs (AMD EPYC).", "RPBE single point on a slab in our DFT code, with a search for lower electronic states, 2 runs (64 to 68 atoms): 16 to 30 s each on 16 vCPUs (AMD EPYC, Intel Xeon).", "searches for saddles and their ends with a learned potential, and not DFT (68 atoms): 14 s on one shared H100.", "rev-vdW-DF2 force constants of an adsorbate by finite differences in our DFT code (68 atoms): 318 s on 16 vCPUs (Intel Xeon)."]}